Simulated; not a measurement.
{"formula": "K2AgAl3F12", "space_group": "R-3m", "property": "orbital make-up of the electronic states", "method": {"name": "r²SCAN, with Löwdin's projections of the states", "program": "our DFT code", "known_error": "In our tests on 61 crystals, our DFT code and VASP agreed within 0.05 eV on a centre and 1 point on a share nine times in ten, but another choice of orbitals often changes a share by 10 to 60% of itself, and typically moves a centre by 0.1 eV, or by 0.3 for an early metal's d and 0.7 for a metal's p."}, "notes": ["Our DFT code projects the states on free atoms' orbitals, made orthogonal by Löwdin's method, and our own script averages over energy, so counts and shares are approximate.", "A shell's centre is the mean energy of the middle 80% of its filled states, over all its element's atoms, and its marks are the means around their 10% and 90% points. Its count includes its share of the bonds, so a formally empty shell has one too.", "What a shell has below the lowest energy that is counted, as in the 2s bands of N, O and F, is left out, so its count can be short.", "Energies are from the valence-band top, and states are counted down to −12 eV, or −17 for K 3p. A shell may have gaps between its marks, so its centre is a mean and needn't be a level. Weight in a distant band can pull a mark far out, and the centre too.", "The shares of the highest filled and the lowest empty state are means over any states that are degenerate with them. Those within 0.3 eV can differ, since a flatter band nearby can outweigh that state.", "The remaining notes are on the crystal's structure and ground state.", "r²SCAN puts Cu's and Ag's filled d levels too high, so such a compound's gap is typically 1 to 2 eV too narrow, and can close."], "caution": "Some of these results are doubtful; see the notes after them.", "values": {"filled_shells": {"K 3p": {"electrons_per_atom": 6.0, "centre_eV": -12.08, "lower_mark_eV": -12.1, "upper_mark_eV": -12.0}, "Ag 4d": {"electrons_per_atom": 10.0, "centre_eV": -0.54, "lower_mark_eV": -2.0, "upper_mark_eV": 0.0}, "Al 3p": {"electrons_per_atom": 0.5, "centre_eV": -6.11, "lower_mark_eV": -7.6, "upper_mark_eV": -3.9}, "F 2p": {"electrons_per_atom": 5.7, "centre_eV": -4.45, "lower_mark_eV": -6.9, "upper_mark_eV": -2.9}}, "shares_within_0.3_eV_of_the_valence_band_top_percent": {"Ag 4d": 83, "F 2p": 16, "the rest": 1}, "shares_within_0.3_eV_of_the_conduction_band_bottom_percent": {"F 2p": 4, "Al 3p": 1, "the rest": 94}, "shares_of_the_highest_filled_state_percent": {"Ag 4d": 82, "F 2p": 17, "the rest": 1}, "shares_of_the_lowest_empty_state_percent": {"F 2p": 3, "the rest": 97}}, "structure": {"cell": {"a": 6.997, "c": 17.165}, "sites": [["K", "6c", 0, 0, 0.3771], ["Ag", "3a", 0, 0, 0], ["Al", "9d", 0.5, 0, 0.5], ["F", "18h", 0.1261, 0.8739, 0.1574], ["F", "18h", 0.1508, 0.8492, 0.7316]], "relaxed_in": "r²SCAN", "starting_structure": "a calculated one from the Alexandria database"}, "ground_state": {"method": "r²SCAN", "program": "our DFT code", "energy_above_hull_meV_per_atom": 11, "magnetic_order": "none"}, "notes_on_the_results": {"notes": ["The highest energy at which K 3p holds most of the states is −12.03 eV, and the next band begins 3.40 eV above that.", "The rest of the states lies in shells that aren't named, such as most elements' outer s, or in no orbital, as between the atoms. At the conduction-band bottom it is so large that the named shells are a poor description. Most metals' empty p shells aren't projected on, so their neighbours' counts and shares take in part of that weight."]}, "run_times": {"this_property": ["Our DFT code, r²SCAN single point with density of states (18 atoms, 5×5×5 k-mesh, 10×10×10 k-mesh for the density of states): 9 s on 16 vCPUs (AMD EPYC)."]}}